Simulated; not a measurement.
{"formula": "CuTaO3", "space_group": "C2/m", "property": "relaxed structure and formation energy", "method": {"name": "r²SCAN", "program": "dft", "known_error": "On oxides and halides in our tests, it missed measured formation enthalpies by 0.07 eV per atom and volumes by 1% on average. Its competing phases and elements may have used any of our builds. Put on one zero, their energies agreed within 0.13 meV per atom in nine of ten, but about one magnetic run in fifty ended in another state."}, "notes": ["A learned potential took the relaxation's first steps, and DFT finished it. No distortion of lower symmetry was looked for, except any that an order of spins or orbitals brings, so the crystal may be unstable against one.", "The values with spin–orbit coupling rest on a further run, with no atom moved. All the others leave it out.", "The hull is built from a list of measured and predicted phases of these elements, in the same method. Most of those were relaxed by a learned potential and then loosely by DFT, which in a few left the potential's cell as it was.", "In our tests the cohesive energies of 22 transition metals missed by 0.4 eV per atom on average, and a compound carries its elements' errors in proportion.", "A label such as Cu1 counts that element's sites, in the structure's order.", "The formation energy is relative to fcc Cu, bcc Ta and O₂ molecules.", "The relaxed crystal is itself among the listed phases, one from the Materials Project.", "r²SCAN binds monovalent Cu in oxides too weakly against divalent Cu and the metal, by about 0.1 eV for each Cu atom in our test against measurement. So it makes Cu₂O unstable against CuO and Cu, though the real one is stable.", "r²SCAN puts Cu's and Ag's filled d levels too high, so such a compound's gap is typically 0.8 to 1.5 eV too narrow, and can close."], "caution": "Some of these results are doubtful; see the notes after them.", "values": {"formation_energy_eV_per_atom": -2.276, "energy_above_hull_meV_per_atom": 42, "cohesive_energy_eV_per_atom": 6.35, "band_gap_eV": 1.79, "gap_is_direct": false, "least_direct_gap_eV": 1.83, "density_g_per_cm3": 7.07, "volume_Å3_per_atom": 13.74, "magnetic_order": "none", "formation_energy_with_spin_orbit_eV_per_atom": -2.272, "band_gap_with_spin_orbit_eV": 1.75, "least_direct_gap_with_spin_orbit_eV": 1.78, "dimensions_of_bonding": 3, "is_polar": false, "nearest_neighbours_Å": {"Cu–O": 1.79, "Ta–O": 1.8}, "neighbours": {"Cu1": "2 O at 1.87 Å (175° apart) and 3 Cu (1 at 2.63 and 2 at 2.82 Å)", "Cu2": "2 O at 1.79 and 1.84 Å (176° apart) and 2 Cu at 2.82 Å", "Ta1 and Ta2": "6 O at 1.80 to 2.26 Å [TaO₆ octahedron, uneven bonds, angles 73 to 102°]", "O1": "1 Cu at 1.84 Å and 3 Ta (2 at 2.14 and 1 at 2.26 Å)", "O2": "1 Cu at 1.79 Å and 1 Ta at 1.80 Å (Cu–O–Ta 127°)", "O3": "1 Cu at 1.87 Å and 2 Ta at 2.00 and 2.05 Å", "O4": "2 Ta at 1.87 and 1.95 Å (173° apart)"}, "shortest_distances_of_other_pairs_Å": {"Cu–Ta": 3.22, "Ta–Ta": 3.33}, "lowest_mixture_of_other_formulas": [{"formula": "Ta2O5", "space_group": "C2/c", "share_of_atoms": 0.7, "formation_energy_eV_per_atom": -3.09, "structure_is_by_analogy": true}, {"formula": "CuO", "space_group": "C2/c", "share_of_atoms": 0.2, "formation_energy_eV_per_atom": -0.771, "structure_is_from": "the Materials Project"}, {"formula": "Cu", "share_of_atoms": 0.1}], "energy_above_that_mixture_meV_per_atom": 42}, "measured": ["Measured on CuTaO3 (R-3c): band gap 2.23 eV (powder, diffuse reflectance)."], "structure": {"cell": {"a": 9.523, "b": 8.534, "c": 6.762, "beta": 90.21}, "sites": [["Cu", "4g", 0, 0.1542, 0], ["Cu", "4i", 0.2187, 0, 0.2034], ["Ta", "4h", 0, 0.2005, 0.5], ["Ta", "4i", 0.252, 0, 0.7294], ["O", "4i", 0.1287, 0, 0.4431], ["O", "4i", 0.3185, 0, 0.9793], ["O", "8j", 0.0958, 0.1631, 0.7588], ["O", "8j", 0.1312, 0.3386, 0.3915]], "relaxed_in": "r²SCAN", "before_relaxation": {"source": "a calculated one from the Materials Project", "space_group": "C2/m", "cell": {"a": 9.575, "b": 8.612, "c": 6.823, "beta": 90.23}, "sites": [["Cu", "4g", 0, 0.1571, 0], ["Cu", "4i", 0.2225, 0, 0.2079], ["Ta", "4h", 0, 0.2003, 0.5], ["Ta", "4i", 0.2529, 0, 0.7338], ["O", "4i", 0.1292, 0, 0.445], ["O", "4i", 0.3224, 0, 0.9834], ["O", "8j", 0.0975, 0.1645, 0.7595], ["O", "8j", 0.1294, 0.3398, 0.3886]]}}, "notes_on_the_results": {"notes": ["Through its 6 O, Ta1 shares edges with 3 Ta, and corners with 2 Ta (Ta–O–Ta 173°). Through its 6 O, Ta2 shares edges with 2 Ta, and corners with 2 Ta (Ta–O–Ta 173°). That count leaves out Cu.", "Learned potentials relaxed some other structures of this formula and put them higher, and DFT didn't calculate them, so one may still be lower. The nearest is in space group R-3c, and is estimated to lie about 35 meV per atom higher.", "No moments survive from a start with parallel spins.", "The band gap is indirect, from Γ to a point near k = (0, 0.62, 0). The least direct gap lies at a point near k = (0, 0.55, 0). Here k is in the reciprocal axes of the conventional cell."]}, "run_times": {"relaxation_and_ground_state": ["r²SCAN single point, 2 runs (20 atoms): 9 s (24 k-points) and 48 s (36 k-points, spin-polarised) on 4 vCPUs.", "r²SCAN single point (20 atoms, 144 k-points): 15 s on 16 vCPUs (Intel Xeon).", "r²SCAN relaxation (20 atoms, 36 k-points, 6 steps): 21 s on 4 vCPUs (Intel Xeon 6975P-C).", "r²SCAN single point with band energies, 2 runs (20 atoms, 36 k-points): 8 s (bands at 39 k-points) and 9 s (bands at 61 k-points) on 16 vCPUs (AMD EPYC).", "r²SCAN single point with band energies (20 atoms, 36 k-points, bands at 10 k-points): 10 s on 4 vCPUs (AMD EPYC).", "r²SCAN+SOC single point with band energies (20 atoms, 24 k-points, bands at 14 k-points): 16 s on 16 vCPUs (AMD EPYC).", "Together these used 19 vCPU-minutes."]}}